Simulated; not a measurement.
{"formula": "SrCu9Ge4", "space_group": "I4/mcm", "property": "Bader charges", "method": {"name": "r²SCAN, with Bader's analysis of the density", "program": "our DFT code", "known_error": "In our tests on over 100 crystals, our DFT code's and VASP's mean charges of an element differed by 0.01 e in the median, and by about 0.3 e at most, in perchlorates, where our DFT code's match a calculation with all the electrons."}, "notes": ["A Bader charge is not an oxidation state: in a salt it's usually smaller, and in an alloy it also counts how the atoms share the space.", "Our own script averages the atoms' charges, and gives any maximum of the density on a bond between two like atoms of a non-metal or metalloid to those atoms.", "Electrons between the atoms, as in an electride, count as an atom's unless the density has a maximum there."], "structure": {"cell": {"a": 8.225, "c": 11.858}, "sites": [["Sr", "4a", 0, 0, 0.25], ["Cu", "4d", 0, 0.5, 0], ["Cu", "16k", 0.0622, 0.2033, 0], ["Cu", "16l", 0.1174, 0.6174, 0.3216], ["Ge", "16l", 0.1788, 0.6788, 0.1211]], "relaxed_in": "r²SCAN", "starting_structure": "a measured one from the Crystallography Open Database"}, "values": {"mean_charges_e": {"Sr": 1.41, "Cu": -0.05, "Ge": -0.23}, "mean_basin_volumes_Å3": {"Sr": 18.0, "Cu": 12.7, "Ge": 17.0}}, "ground_state": {"method": "r²SCAN", "program": "our DFT code", "energy_above_hull_meV_per_atom": 0, "magnetic_order": "none"}, "run_times": {"this_property": ["Our DFT code, r²SCAN single point with Bader charges (28 atoms, 6×6×6 k-mesh): 34 s on 16 vCPUs (AMD EPYC)."]}}